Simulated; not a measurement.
{"formula": "NiPd2Au", "space_group": "R-3m", "property": "Mössbauer parameters", "of": {"nucleus": "197Au"}, "method": {"name": "r²SCAN", "program": "dft", "known_error": "Those of linear gold(I) were 11 to 38% too small, and those of square-planar gold(III) up to 1.9 mm/s off, most of all where the measured one is near zero. These runs use the DFT code's usual PAW data, as the ground state did."}, "notes": ["The hyperfine field rests on the calculated magnetic order, leaves out its orbital and dipolar parts, which can be as large, and isn't given as a value. It has hardly been tested at this nucleus, and may be several times off.", "Spin–orbit coupling is left out, which can move the gradients at and beside Au. In our tests it moved some heavy elements' by next to nothing, and Bi's in Bi₂Se₃ by over half.", "The gradients are those of the magnetic state, whose order, uneven filling of the orbitals or slight distortion can give a site a gradient or an asymmetry that the structure's symmetry forbids.", "The remaining notes are on the crystal's structure and ground state.", "r²SCAN can give a metal moments that are too large, or that the real one lacks, and can choose the wrong order."], "values": {"sites": {"Au": {"isomer_shift_mm_per_s": null, "quadrupole_splitting_mm_per_s": 0.74, "Vzz_1e21_V_per_m2": 6.94, "asymmetry": 0, "Vzz_axis": "along c", "contact_hyperfine_field_T": null}}}, "structure": {"cell": {"a": 2.784, "c": 26.47}, "sites": [["Ni", "3a", 0, 0, 0], ["Pd", "6c", 0, 0, 0.2576], ["Au", "3b", 0, 0, 0.5]], "relaxed_in": "r²SCAN", "starting_structure": "a calculated one from the Alexandria database"}, "ground_state": {"method": "r²SCAN", "program": "dft", "energy_above_hull_meV_per_atom": 41, "magnetic_order": "ferromagnetic"}, "notes_on_the_results": {"notes": ["The parameters are for atoms at rest. Velocities are for the γ ray of 77.3 keV. The splitting has the sign of eQVzz, for the ground level's tabulated quadrupole moment Q of +547 mb (Stone, IAEA, INDC(NDS)-0833, 2021).", "At Au the isomer shift comes out as +0.45 mm/s.", "At Au the calculation gives a contact hyperfine field of −38.6 T, counted as positive along the crystal's net spin moment.", "By Löwdin's projections in the DFT code, Au's d orbitals hold 9.74 electrons, and dxy + dx²−y² − (dxz + dyz)/2 − dz² is −0.02, with z along the axis of Vzz. These counts move charge from anions to cations, so they compare only between sites with like neighbours, and to about 0.03 electron. A positive imbalance makes Vzz more positive, but uneven p orbitals, which aren't counted, often outweigh it.", "The isomer shift is against a source in Pt, from the density at the nucleus by a straight line that is fitted to the measured shifts of 12 sites. It misses those by nearly a fifth of their range, so the shift isn't given as a value."]}, "run_times": {"this_property": ["r²SCAN single point with electric field gradients (4 atoms, 21,296 k-points, spin-polarised): 88 s on 16 vCPUs (Intel Xeon).", "r²SCAN single point with electric field gradients on a coarser k-mesh as a check (4 atoms, 8,192 k-points, spin-polarised): 28 s on 16 vCPUs (Intel Xeon).", "r²SCAN single point (4 atoms, 3,456 k-points, spin-polarised): 2.8 min on 4 vCPUs (Intel Xeon).", "Together these used 42 vCPU-minutes."]}}